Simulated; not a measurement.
{"formula": "SrCaAl4O8", "space_group": "Imm2", "property": "band gap", "method": {"name": "HSE06, without phonons or spin–orbit coupling, but for the values that name the coupling", "program": "dft"}, "notes": ["Coordinates of k are in the reciprocal axes of the conventional cell."], "structure": {"cell": {"a": 7.99, "b": 8.928, "c": 4.985}, "sites": [["Sr", "2a", 0, 0, 0], ["Ca", "2b", 0, 0.5, 0.4485], ["Al", "8e", 0.2084, 0.3336, 0.9738], ["O", "4c", 0.1969, 0, 0.5865], ["O", "4d", 0, 0.3309, 0.0776], ["O", "8e", 0.2127, 0.3308, 0.6204]], "relaxed_in": "r²SCAN", "starting_structure": "a calculated one, made by putting other elements into a structure from the Materials Project or the Crystallography Open Database and relaxing it with the learned potential PET-OMat"}, "values": {"band_gap_eV": 6.04, "gap_type": "indirect", "valence_top_at": "zone-boundary point k = (0, 0.5, 0.5)", "conduction_bottom_at": "Γ", "least_direct_gap_eV": 6.33, "least_direct_gap_at": "Γ", "band_gap_with_spin_orbit_eV": 6.04}, "ground_state": {"method": "r²SCAN", "program": "dft", "energy_above_hull_meV_per_atom": 7, "band_gap_eV": 5.04, "magnetic_order": "none"}, "notes_on_the_results": {"notes": ["Spin–orbit coupling doesn't change the gap in r²SCAN on this structure, and so is taken not to change HSE06's."], "on_the_method": {"known_error": "In our tests on 19 crystals other than halides to which it gave over 6 eV, HSE06 missed the measured gap, mostly an edge of absorption, by 0.65 eV on average, and was usually too narrow."}}, "run_times": {"this_property": ["HSE06 single point with band energies (14 atoms, 45 k-points, bands at 5 k-points): 26 s on 16 vCPUs (Intel Xeon).", "r²SCAN+SOC single point with band energies (14 atoms, 72 k-points, with a search for the band edges over many further k-points): 22 s on 16 vCPUs (AMD EPYC).", "Together these used 13 vCPU-minutes.", "Of these, the runs added for a study of the band edges with spin–orbit coupling (methods run: r²SCAN+SOC) used 5.9 vCPU-minutes.", "A calculation may also rest on runs that weren't added for it."]}}